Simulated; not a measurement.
{"molecule": "W(CO)2", "what": "The cross section and rate for the ionisation of dicarbonyltungsten by electrons, with its polarisability, in the gas", "formula": "C2O2W", "ligands": {"CO": "carbonyl"}, "about": "Each species is calculated as one molecule in vacuum, in its lowest form found. Molecules are chosen to fill series, and some have never been made.", "series": ["The ions of M(CO)2, in the gas", "The ions of W(CO)L (L neutral), in the gas", "The ions of WL2 (L neutral), in the gas", "The ions of W(CO)ₙ, in the gas"], "method": {"structure": "The lowest form found of the neutral, a triplet, from starts that the learned potential OrbMol-v2 proposed. It was relaxed in ωB97X-D3(BJ), in PySCF.", "cross_section": "The binary-encounter-Bethe (BEB) model of Kim and Rudd (Phys. Rev. A 50, 3954), a formula with no fitted constant, on the binding and kinetic energies of Hartree–Fock orbitals from PySCF 2.15.1. Those are in def2-TZVP. The level with the largest share (97%) of the orbital that ωB97X-D3(BJ)'s ion lacks is moved to ωB97M-V's vertical ionisation energy, as is any that lies above that, and the others keep Hartree–Fock's energies, which are often too deep. The rates depend strongly on those levels, so they're rougher than the peak. It's the total over all the ions that a collision gives, but leaves out excitation followed by autoionisation. Orbitals of like energies are listed together. Atoms beyond Ne have that basis uncontracted, and SBKJC core potentials, after Huo and Kim (Chem. Phys. Lett. 319, 576). Ionisation from those cores is left out.", "on_G₀W₀'s_levels": "The same sum, on ωB97X-D3(BJ)'s orbitals in that basis, with their binding energies from PySCF's G₀W₀ (density-fitted, by analytic continuation), and with no level moved. Each estimates a band of the photoelectron spectrum, without spin–orbit coupling, though beyond about 20 eV a real band often breaks up into satellites. Levels that DFT puts deeper than 40 eV only keep DFT's energies, and are marked so. A level's make-up is Löwdin's, in the free atoms' orbitals. Each spin has levels of its own, which only roughly stand for the ion's multiplets.", "dipole_and_polarisability": "ωB97M-V without its VV10 term, in PySCF, with all electrons in x2c-TZVPPall and diffuse functions. The polarisability is the electronic part alone, from the dipole in small static fields."}, "checks_against_measurements": ["On 1 measured peak cross section of a transition metal's compound, BEB on Hartree–Fock's levels is off by 0.30 Å² (2.0%), but that is too few to judge. BEB on G₀W₀'s levels is off by 9.7%.", "The rates, and the cross sections away from the peak, aren't checked.", "On 23 measured first photoelectron bands of transition metals' compounds (mostly closed shells), G₀W₀ is off by a mean of 0.25 eV (2.6%) and at most 0.7 eV, which passes the limit of 5% that was set beforehand. Their deeper levels aren't checked.", "On 16 measured polarisabilities (of hydrides, halides, three metallocenes and OsO4), ωB97M-V is off by a mean of 0.31 Å³ (3.6%), which passes the limit of 6% that was set beforehand, as do its trends. It had no case like this one, so this counts as unchecked."], "vertical_ionisation_energy_eV": {"ωB97M-V": 7.41, "PBE0-D3(BJ)": 7.59, "r²SCAN-D4": 7.68, "B2GP-PLYP-D3(BJ)": 7.72, "CCSD(T)": 7.58}, "Hartree–Fock_orbitals_[binding_eV,kinetic_eV,electrons]": [[7.2, 40.1, 1, "moved to the ionisation energy"], [8.0, 40.2, 1], [8.5, 25.2, 1], [9.3, 43.4, 2], [9.6, 43.4, 1], [15.2, 55.8, 1], [15.6, 56.7, 1], [16.1, 51.2, 3], [16.6, 49.9, 4], [16.8, 50.2, 1], [17.8, 53.4, 2], [20.6, 68.4, 2], [21.3, 60.3, 1], [21.7, 59.6, 1], [39.5, 76.4, 4], [50.8, 50.1, 2], [52.3, 48.7, 1], [54.4, 48.6, 3], [91.7, 36.6, 1], [93.8, 36.0, 1], [308.7, 436.2, 4], [560.6, 794.4, 4]], "BEB_cross_section_Å²": {"8 eV": 0.0715, "10 eV": 0.787, "12 eV": 1.8, "15 eV": 3.06, "20 eV": 5.17, "30 eV": 8.41, "50 eV": 10.9, "70 eV": 11.6, "100 eV": 11.3, "200 eV": 9.24, "500 eV": 5.57, "1000 eV": 3.41}, "its_peak": {"eV": 76, "Å²": 11.6}, "BEB_rate_coefficient_for_Maxwellian_electrons_m³_per_s": {"kT = 2 eV": {"value": 8.9e-16, "with_the_methods'_highest_and_lowest_ionisation_energies": [8.3e-16, 8.9e-16]}, "kT = 3 eV": {"value": 4.8e-15, "with_the_methods'_highest_and_lowest_ionisation_energies": [4.6e-15, 4.8e-15]}, "kT = 5 eV": {"value": 2.3e-14, "with_the_methods'_highest_and_lowest_ionisation_energies": [2.2e-14, 2.3e-14]}, "kT = 10 eV": {"value": 9.3e-14, "with_the_methods'_highest_and_lowest_ionisation_energies": [9.1e-14, 9.3e-14]}}, "on_G₀W₀'s_levels": {"G₀W₀_levels_[binding_eV,kinetic_eV,electrons,make-up]": [[7.2, 44.4, 1, "67% W 5d, 21% O 2p"], [7.8, 29.0, 1, "58% W 5d, 40% W 6s"], [7.9, 43.5, 2, "70% W 5d"], [8.1, 44.7, 1, "70% W 5d, 20% O 2p"], [8.4, 44.2, 1, "62% W 5d, 24% O 2p"], [13.6, 57.5, 2, "58% O 2p"], [14.3, 53.1, 2, "67% O 2p, 30% C 2p"], [14.6, 51.1, 6, "49% O 2p, 30% C 2p"], [15.4, 53.8, 2, "53% O 2p, 29% C 2p"], [17.6, 68.0, 2, "48% O 2p, 22% C 2s"], [18.3, 58.0, 2, "31% C 2s, 28% O 2p"], [33.1, 77.6, 4, "57% O 2s"], [46.9, 50.0, 2, "98% W 5p", "DFT's"], [48.2, 49.1, 4, "97% W 5p", "DFT's"], [83.3, 37.0, 2, "96% W 5s", "DFT's"], [282.0, 435.4, 4, "99% C 1s", "DFT's"], [523.8, 793.7, 4, "100% O 1s", "DFT's"]], "BEB_cross_section_Å²": {"8 eV": 0.117, "10 eV": 1.29, "12 eV": 2.42, "15 eV": 3.91, "20 eV": 6.72, "30 eV": 10.4, "50 eV": 13.1, "70 eV": 13.7, "100 eV": 13.3, "200 eV": 10.7, "500 eV": 6.4, "1000 eV": 3.91}, "its_peak": {"eV": 72, "Å²": 13.7}, "BEB_rate_coefficient_for_Maxwellian_electrons_m³_per_s": {"kT = 2 eV": 1.3e-15, "kT = 3 eV": 6.6e-15, "kT = 5 eV": 3e-14, "kT = 10 eV": 1.2e-13}, "agreement": "Its first level, at 7.22 eV, is 2% below ωB97M-V's vertical ionisation energy without its spin–orbit shift. Its peak is 18% above that on Hartree–Fock's levels, and its rate at kT = 3 eV is 37% above theirs."}, "in_ωB97M-V": {"dipole_moment_D": 5.71, "mean_polarisability_Å³": 13.7}, "atoms_in_ωB97X-D3(BJ)_Å": "W 0.000 0.000 0.000; C -1.312 -0.018 1.385; O -2.128 0.021 2.206; C -1.008 1.598 -0.264; O -1.652 2.554 -0.378", "run_times": ["ωB97X-D3(BJ) relaxations of a neutral species, with its vibrations, and its single points in four functionals and with spin–orbit coupling, and its ions at that structure, its Hartree–Fock orbitals and its dipole in small fields, in PySCF (5 atoms): 1,325 s on 4 vCPUs (AMD EPYC).", "ωB97X-D3(BJ) single points of a neutral and its cation, with the neutral's Hartree–Fock orbitals and G0W0 levels, in PySCF (5 atoms): 48 s on 4 vCPUs (Intel Xeon)."]}